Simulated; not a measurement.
{"formula": "LiBi(CO3)2", "space_group": "R-3", "property": "Bader charges", "method": {"name": "r²SCAN, with Bader's analysis of the density", "program": "our DFT code", "known_error": "In our tests on over 100 crystals, our DFT code's and VASP's mean charges of an element differed by 0.01 e in the median, and by about 0.3 e at most, in perchlorates, where our DFT code's match a calculation with all the electrons."}, "notes": ["A Bader charge is not an oxidation state: in a salt it's usually smaller, and in an alloy it also counts how the atoms share the space.", "Our own script averages the atoms' charges, and gives any maximum of the density on a bond between two like atoms of a non-metal or metalloid to those atoms.", "The values leave out spin–orbit coupling.", "The remaining notes are on the crystal's structure and ground state.", "With spin–orbit coupling a gap in r²SCAN is usually too narrow, so it needn't be nearer the real one than the gap without."], "values": {"mean_charges_e": {"Li": 0.92, "Bi": 2.1, "C": 2.36, "O": -1.29}, "mean_basin_volumes_Å3": {"Li": 3.1, "Bi": 17.5, "C": 3.1, "O": 13.8}}, "structure": {"cell": {"a": 4.887, "c": 15.904}, "sites": [["Li", "3a", 0, 0, 0], ["Bi", "3b", 0, 0, 0.5], ["C", "6c", 0, 0, 0.2541], ["O", "18f", 0.0391, 0.2806, 0.7467]], "relaxed_in": "r²SCAN", "starting_structure": "a calculated one, made by putting other elements into a structure from the Materials Project or the Crystallography Open Database and relaxing it with the learned potential PET-OMat"}, "ground_state": {"method": "r²SCAN", "program": "our DFT code", "energy_above_hull_meV_per_atom": 0, "magnetic_order": "none"}, "notes_on_the_results": {"notes": ["The remaining notes are on the crystal's structure and ground state.", "Without spin–orbit coupling, a wide gap in r²SCAN of an oxide of Bi is typically within about 10% of the measured edge of absorption."]}, "run_times": {"this_property": ["Our DFT code, r²SCAN single point with Bader charges (10 atoms, 432 k-points): 23 s on 4 vCPUs (Intel Xeon)."]}}